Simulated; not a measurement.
{"formula": "TiCo4Zn", "space_group": "F-43m", "property": "magnetic moments under pressure", "method": {"name": "r²SCAN, from cells of slightly less and more volume with the shape and atoms relaxed, at 0 K", "program": "dft", "known_error": "In our tests of r²SCAN on three strongly magnetic metals, the net moment's fall with pressure was within 12% of the measured one in two of them, but three times too small in YFe₂, and in 29 crystals whose d ln m/d ln V was 1 or more, another meta-GGA found no magnetic order in half, and typically differed by a factor of two in the rest."}, "notes": ["The remaining notes are on the crystal's structure and ground state.", "r²SCAN puts the magnetic metals Cr, Fe and Co too low in energy beside many of their compounds, so one that has been made can seem unstable, most of all where that element is among its competing phases.", "r²SCAN can give a metal moments that are too large, or that the real one lacks, and can choose the wrong order."], "values": {"log_moment_slope_with_log_volume": 1.12, "hydrostatic_bulk_modulus_GPa": 170}, "structure": {"cell": {"a": 6.644}, "sites": [["Ti", "4a", 0, 0, 0], ["Co", "16e", 0.6252, 0.6252, 0.6252], ["Zn", "4c", 0.25, 0.25, 0.25]], "relaxed_in": "r²SCAN", "starting_structure": "a calculated one from the Alexandria database"}, "ground_state": {"method": "r²SCAN", "program": "dft", "energy_above_hull_meV_per_atom": 66, "magnetic_order": "ferrimagnetic"}, "notes_on_the_results": {"notes": ["With 2% less and more volume (steps of 0.02 in ln V), and the shape and atoms relaxed, in the same magnetic order, the pressure changes by +3.56 and −3.26 GPa, which is a bulk modulus of 170 GPa.", "The integral of the spin density's size, which is 1.41 μB per atom, changes by −2.29% when squeezed and by +2.19% when stretched, so d ln m/d ln V is 1.12. The net moment changes by −0.106 and +0.099 μB per formula unit."]}, "run_times": {"this_property": ["r²SCAN relaxation in a fixed cell, 3 runs (6 atoms, 11×11×11 k-mesh, spin-polarised): from 7 s (2 steps) to 13 s (3 steps) on 16 vCPUs, summing to 28 s."]}}